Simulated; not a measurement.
{"material": "amorphous Sn₅₁Ga₄₉ oxide", "family": "amorphous oxide semiconductors", "design": {"base": "Sn", "second": "Ga", "second_percent": 49, "third": null, "third_percent": 0, "fourth": null, "fourth_percent": 0}, "nominal_atomic_percent": {"Ga": 17.79, "O": 63.7, "Sn": 18.51}, "method": "One cell of this glass, which learned potentials quenched from the melt and DFT then relaxed. One cell's values scatter about the glass's. Springs kept the hot anions from pairing. So fast a quench leaves more disorder than a real glass has, and the composition may really crystallise or unmix. VASP then calculated the cells in r²SCAN+rVV10 at one k-point, without spin. A cell counts as relaxed if no force is over 0.15 eV/Å. A learned potential proposes how the ions follow a strain or a field, and directions in which it slides are pinned. That can leave one cell's modulus a fifth too high. The moduli are Voigt's averages, an upper bound. Neighbours are counted within 1.32 times the cation's usual distance to its three nearest anions, and their means are over the cations. The mean bond length averages each kind of bond's median. The formation energy is from the elements' crystals and molecules, whose runs had their own cutoff and k-meshes, with no correction. The electrons' responses are plain r²SCAN's. ε∞ is from our DFT code, by perturbation theory on a 3×3×3 mesh, with the cells as VASP had relaxed them. The ions' part of κ is VASP's, with Born charges from a finite field at one k-point. The spectrum is VASP's, of independent electrons on a 3×3×3 mesh, with the empty bands raised by HSE06's shift. Tauc's line is fitted where α is 30,000 to 200,000 per cm, and no gap is given where it ends well below the cells' lowest transitions. The index is at 633 nm, from our DFT code's ε∞, with that spectrum's dispersion.", "check_against_measurements": {"summary": "Against measurements on dense films and bulk glasses of oxides and oxynitrides, this method's mean error, and its root-mean-square error in a change, were: density 1% low and 5% (45 cases); Young's modulus 18% low and 21% (29 cases); index 1% high and 3% (34 cases); dielectric constant κ 3% low and 37% (76 cases); Tauc gap 13% low and 23% (31 cases, and 1 with no value). Over amorphous materials of all sorts, they were 1% high and 2% for 50 bond lengths, and 1% high and 13% for 53 coordination numbers. No formation energy or thermal conductivity was compared. Those cases had ε∞ from VASP's finite field at one k-point, so the index and κ with our DFT code's ε∞ haven't been compared with measurements.", "properties": {"density": {"bar": "met", "least_change_taken_as_resolved": "12%"}, "Young's modulus": {"bar": "missed, with an error in a change of 21% (23% among films), against a bar of 11% and 64% for predicting no change", "least_change_taken_as_resolved": "26%"}, "refractive index": {"bar": "missed, with an error in a change of 4.1% among films, against a bar of 3.5% and 19% for predicting no change", "least_change_taken_as_resolved": "7%"}, "dielectric constant κ": {"bar": "missed, with an error in a change of 37% (45% among films), against a bar of 15% and 90% for predicting no change", "least_change_taken_as_resolved": "57%"}, "mean bond length": {"bar": "missed, with an error in a change of 2.7% among films, against a bar of 2% and 22% for predicting no change", "least_change_taken_as_resolved": "4%"}, "mean coordination number": {"bar": "missed, with an error in a change of 13% (15% among films), against a bar of 10% and 69% for predicting no change", "least_change_taken_as_resolved": "17%"}}}, "atoms_in_the_cell": {"Ga": 18, "O": 65, "Sn": 19}, "density_g_per_cm3": 6.054, "youngs_modulus_gpa": 125.162, "mean_coordination": 5.297, "mean_bond_length_angstrom": 1.987, "formation_energy_ev_per_atom": -1.852, "static_dielectric_constant": 14.246, "refractive_index": 2.06, "bulk_modulus_gpa": 101.994, "shear_modulus_gpa": 48.307, "electronic_dielectric_constant": 4.063, "hse06_gap_between_levels_at_gamma_ev": 2.368, "failures": [], "structure_from_the_learned_potential": {"cubic_cell_side_angstrom": 10.786, "positions_angstrom": {"Ga": [[0.37, 6.419, 4.269], [6.047, 6.384, 3.443], [7.363, 9.222, 9.304], [7.205, 9.97, 6.42], [4.916, 0.93, 6.442], [3.97, 3.853, 3.312], [10.116, 3.216, 3.213], [1.154, 9.302, 5.659], [4.55, 2.7, 8.655], [3.533, 1.004, 1.535], [9.911, 0.769, 4.931], [8.642, 5.912, 2.015], [3.6, 7.16, 5.356], [2.616, 0.598, 9.316], [4.64, 5.735, 9.031], [9.875, 8.325, 10.72], [5.004, 9.701, 0.15], [3.273, 3.991, 0.443]], "O": [[4.644, 7.553, 3.793], [5.189, 9.895, 6.757], [2.848, 2.702, 9.89], [9.944, 6.163, 0.727], [8.468, 4.328, 2.982], [1.845, 9.371, 3.505], [8.638, 1.632, 10.353], [7.216, 0.09, 8.25], [9.282, 9.761, 9.515], [4.804, 4.884, 10.689], [9.735, 7.084, 3.279], [8.256, 3.936, 8.622], [4.887, 7.055, 6.654], [0.324, 4.85, 3.388], [3.758, 8.517, 0.889], [9.304, 1.817, 7.614], [1.96, 5.135, 10.388], [9.062, 10.45, 6.211], [10.144, 9.996, 3.865], [6.352, 5.94, 8.416], [6.947, 1.903, 1.817], [0.8, 9.251, 0.471], [10.696, 3.411, 1.366], [6.693, 5.562, 5.05], [2.682, 9.515, 9.038], [0.408, 9.136, 7.495], [5.896, 2.39, 7.34], [9.999, 0.952, 1.591], [0.46, 2.019, 4.148], [7.318, 7.191, 2.441], [0.729, 0.817, 9.349], [3.79, 4.364, 8.073], [0.848, 0.357, 5.997], [8.871, 6.286, 7.647], [9.253, 9.229, 1.502], [3.33, 7.035, 8.951], [2.275, 6.675, 4.141], [9.139, 4.238, 5.742], [3.005, 3.779, 4.815], [2.605, 4.468, 2.059], [4.699, 10.731, 2.447], [0.159, 7.576, 5.645], [1.164, 2.93, 7.047], [0.624, 5.355, 7.491], [6.801, 10.059, 0.181], [5.395, 4.896, 2.573], [0.016, 3.554, 9.369], [3.569, 1.294, 7.865], [3.975, 0.421, 10.619], [8.743, 2.043, 4.125], [1.739, 0.985, 1.547], [5.951, 2.61, 9.947], [6.526, 0.606, 5.377], [7.482, 10.385, 2.957], [5.809, 2.868, 4.159], [7.397, 8.344, 5.083], [4.318, 2.722, 1.678], [8.174, 7.586, 10.172], [5.439, 8.719, 9.405], [1.778, 7.036, 1.403], [7.481, 8.494, 7.575], [2.763, 8.534, 6.245], [3.702, 1.074, 5.054], [7.587, 4.926, 0.546], [0.351, 7.374, 9.557]], "Sn": [[0.838, 5.231, 1.38], [6.058, 0.946, 3.497], [10.119, 10.747, 7.959], [0.515, 10.272, 2.181], [3.002, 7.968, 2.676], [6.153, 3.6, 0.977], [8.144, 0.318, 1.145], [7.002, 6.867, 6.592], [8.023, 5.725, 9.533], [7.468, 2.003, 8.668], [10.648, 7.221, 7.615], [2.144, 7.996, 10.35], [4.125, 8.682, 7.857], [2.055, 2.109, 5.413], [7.567, 3.668, 4.669], [8.513, 8.682, 3.412], [10.61, 2.035, 10.72], [1.843, 4.117, 8.619], [9.968, 3.736, 7.445]]}}, "structure_relaxed_by_dft": {"cubic_cell_side_angstrom": 10.767, "positions_angstrom": {"Ga": [[0.366, 6.389, 4.27], [6.044, 6.381, 3.446], [7.349, 9.192, 9.297], [7.185, 9.948, 6.407], [4.912, 0.938, 6.411], [3.975, 3.84, 3.323], [10.085, 3.187, 3.187], [1.143, 9.291, 5.636], [4.553, 2.714, 8.623], [3.517, 1.006, 1.512], [9.904, 0.764, 4.932], [8.618, 5.901, 2.019], [3.597, 7.143, 5.357], [2.611, 0.618, 9.286], [4.639, 5.75, 9.023], [9.856, 8.276, 10.724], [5.0, 9.687, 0.172], [3.27, 3.987, 0.447]], "O": [[4.64, 7.552, 3.796], [5.179, 9.881, 6.741], [2.831, 2.691, 9.864], [9.929, 6.18, 0.73], [8.421, 4.305, 2.977], [1.855, 9.371, 3.501], [8.634, 1.628, 10.333], [7.213, 0.09, 8.237], [9.263, 9.734, 9.524], [4.806, 4.882, 10.678], [9.696, 7.056, 3.297], [8.255, 3.926, 8.6], [4.883, 7.037, 6.663], [0.305, 4.825, 3.377], [3.747, 8.497, 0.892], [9.292, 1.813, 7.582], [1.956, 5.134, 10.371], [9.047, 10.411, 6.203], [10.139, 9.96, 3.876], [6.355, 5.917, 8.406], [6.924, 1.891, 1.813], [0.801, 9.247, 0.473], [10.657, 3.42, 1.343], [6.675, 5.541, 5.056], [2.673, 9.513, 9.022], [0.41, 9.131, 7.489], [5.909, 2.403, 7.306], [9.975, 0.969, 1.616], [0.481, 1.998, 4.108], [7.295, 7.197, 2.419], [0.72, 0.812, 9.325], [3.79, 4.373, 8.056], [0.856, 0.367, 5.991], [8.864, 6.275, 7.636], [9.243, 9.213, 1.512], [3.305, 7.028, 8.933], [2.273, 6.651, 4.14], [9.114, 4.235, 5.737], [3.003, 3.773, 4.832], [2.603, 4.463, 2.075], [4.68, 10.678, 2.412], [0.156, 7.567, 5.634], [1.168, 2.933, 7.024], [0.638, 5.362, 7.465], [6.796, 10.04, 0.188], [5.389, 4.894, 2.571], [0.025, 3.547, 9.347], [3.557, 1.311, 7.811], [3.986, 0.434, 10.578], [8.73, 2.033, 4.133], [1.717, 0.992, 1.502], [5.948, 2.611, 9.927], [6.525, 0.618, 5.358], [7.464, 10.366, 2.958], [5.779, 2.858, 4.141], [7.367, 8.314, 5.07], [4.313, 2.711, 1.679], [8.139, 7.563, 10.17], [5.424, 8.69, 9.394], [1.763, 7.033, 1.411], [7.483, 8.474, 7.564], [2.754, 8.523, 6.239], [3.705, 1.056, 4.994], [7.589, 4.908, 0.548], [0.358, 7.357, 9.54]], "Sn": [[0.841, 5.226, 1.38], [6.02, 0.929, 3.481], [10.076, 10.719, 7.964], [0.507, 10.258, 2.181], [2.997, 7.954, 2.679], [6.15, 3.596, 0.985], [8.135, 0.321, 1.148], [6.995, 6.845, 6.59], [8.02, 5.706, 9.522], [7.462, 2.005, 8.651], [10.632, 7.218, 7.602], [2.136, 7.993, 10.334], [4.108, 8.677, 7.846], [2.058, 2.092, 5.4], [7.54, 3.646, 4.674], [8.491, 8.666, 3.411], [10.608, 2.026, 10.702], [1.845, 4.127, 8.597], [9.965, 3.727, 7.427]]}}, "run_times": ["r²SCAN response to a field in our DFT code, 4 runs (99 to 102 atoms): 26 to 34 s each on one H100."]}